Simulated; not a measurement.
{"step": "C2H6* → C2H5* + H*", "face": "Ni₂Al₃(10-11)", "about": "Part of a network of reactions for the thermal atomic layer deposition of Ni2Al3 on itself. The slab was cut from the crystal at rev-vdW-DF2's lattice (a = 4.023, c = 4.895 Å), and is 8.5 Å thick, with its lowest 56% of atoms held and Al outermost. In rev-vdW-DF2 it had the lowest surface energy of 27 endings of 9 low-index faces that aren't polar, each in its smallest cell, at chemical potentials midway between those of the film's equilibria with its two neighbouring solids. In rev-vdW-DF2's tests of this slab with Cl, CO and an adatom, a finer k-mesh than the energies' moved an energy of adsorption by up to 0.01 eV (0.9%), a wider cell (where the site was the same) by 0.01 eV (0.9%), and more held layers by 0.04 eV (2.9%), where the percentages are of those energies' mean size.", "method": "Plane-wave PAW DFT in our DFT code. rev-vdW-DF2 made the structures and vibrations, from starts that learned potentials proposed, and r²SCAN+rVV10, optB88-vdW and RPBE are single points on those structures. optB88-vdW is close kin to rev-vdW-DF2, so their agreement shows little, and RPBE has no dispersion, so it binds large fragments too weakly. A star marks what is adsorbed. Each fragment is alone in its cell on a clean face, where a film that grows is crowded and rough. Energies are electronic, with no zero-point energy unless they say so. The slab is Al60Ni30, with its lowest 50 atoms held, in a cell of 1.21 nm² by 25 Å, with a dipole correction. Its k-mesh is 2×2 shifted for structures and 3×3 for energies, which are extrapolated from a Gaussian smearing of 0.2 eV. Each energy had a search for lower electronic states. rev-vdW-DF2's also tested for a magnet, and the other methods have spin only where it found one. Wavenumbers are with the slab held still, so by the reduced mass the stretch of a bond to one of its atoms is too low, by up to about half where that atom is much the lighter. Reactants and products are each at their lowest found, and apart, from runs that aren't among those timed here. Free molecules and solids were relaxed in rev-vdW-DF2 too, in cells and meshes of their own, and each method has one cutoff for them and the slab. Atoms count as bonded within 1.22 times the sum of their covalent radii plus 0.1 Å, and hollows of different stacking aren't told apart.", "search": "The learned potential PET-MAD began 18 scans and 40 guesses with the bonds half made, and refined the lowest, which it also tried at 24 other places. Another learned potential climbed from 32 copies of the lowest tops. DFT tried 3 of the lowest paths, and a lower one may exist. Moves between sites and conformers are taken to be faster than the step. One calculator jumped between all these structures, which is the likely cause of any warning on its trajectory's energy.", "known_errors": ["Against 15 barriers of small molecules on Ru, Rh, Ir and NiAl, derived from measurements (three are those of functionals that match molecular beams, one of them RPBE), the mean absolute error was 0.41 eV (46% of the mean size) in rev-vdW-DF2, 0.50 (55%) in r²SCAN+rVV10, 0.35 (39%) in optB88-vdW and 0.16 (18%) in RPBE. On average rev-vdW-DF2 put the 7 from the gas 0.56 eV (77%) too low, the 5 splittings on the surface 0.29 eV (31%) too low and the 3 recombinations 0.28 eV (22%) too high. In rev-vdW-DF2, 29 differences between them of over 0.2 eV (0.87 on average) were 58% off, and 86% had the right sign. So rev-vdW-DF2 missed our pass mark (0.2 eV and 25%, with differences under 50% off and 85% right in sign). RPBE met it. Trends between faces are barely tested. No measured case had a halogen, a precursor or a large ligand, or was on Mo or a silicide.", "A random 162 steps were searched again on PET-MAD alone, about three times as hard and from another seed. In rev-vdW-DF2 its top was over 0.1 eV lower (about 14% of a typical barrier) in 24, and that much higher in 11. Only 10 of the lower ones were converged saddles that lead to the products, and those were at most 0.5 eV lower.", "As a test of the program alone, VASP made r²SCAN+rVV10 single points on the same structures for 1099 steps of smaller fragments without spin. Its barriers differed from our DFT code's by a mean 0.004 eV (0.6% of their mean size), and by at most 0.03."], "outcome": "The top is a saddle that was converged on DFT's forces, with a negative curvature along its mode. DFT relaxations from its two sides gave the structures before and after it. Those could stop at 0.05 eV/Å, so either may be a shelf and no true minimum.", "top_above_the_reactants_eV": {"rev-vdW-DF2": 1.05, "r²SCAN+rVV10": 1.11, "optB88-vdW": 1.1, "RPBE": 1.25, "range": "0.20 eV, 18% of their mean size (0.06 eV without RPBE)"}, "top_above_the_free_molecule_eV": {"rev-vdW-DF2": 0.83, "r²SCAN+rVV10": 0.88, "optB88-vdW": 0.83, "RPBE": 1.34, "range": "0.51 eV, 53% of their mean size (0.05 eV without RPBE)", "signs": "agree"}, "reaction_energy_eV": {"rev-vdW-DF2": -0.45, "r²SCAN+rVV10": -0.51, "optB88-vdW": -0.51, "RPBE": -0.23, "range": "0.28 eV, 66% of their mean size (0.06 eV without RPBE)", "signs": "agree"}, "rates": {"about": "By transition-state theory, at kT/h over the highest in free energy of the top and the two sides, with no tunnelling, diffusion or count of equivalent paths. Where two fragments meet, a constant is per site, and is to be multiplied by both coverages. The adsorbate's atoms vibrate harmonically on a rigid slab, with imaginary modes and those under 50 cm⁻¹ raised to that, which understates the entropy of what is loosely bound.", "°C": [200, 300, 400], "forward": {"rev-vdW-DF2_zero_point_change_to_the_top_eV": -0.17, "rev-vdW-DF2_prefactor_over_the_top_at_300_°C_per_s": "6.3e+10", "log10_rate_constant_per_s": {"rev-vdW-DF2": [1.4, 3.1, 4.2], "r²SCAN+rVV10": [0.8, 2.6, 3.8], "optB88-vdW": [0.9, 2.6, 3.9], "RPBE": [-0.6, 1.4, 2.8], "range": [2.0, 1.7, 1.4], "range_without_RPBE": [0.6, 0.5, 0.4]}}, "backward": {"rev-vdW-DF2_zero_point_change_to_the_top_eV": -0.03, "rev-vdW-DF2_prefactor_over_the_top_at_300_°C_per_s": "5.0e+12", "log10_rate_constant_per_s": {"rev-vdW-DF2": [-3.0, -0.2, 1.7], "r²SCAN+rVV10": [-4.2, -1.2, 0.9], "optB88-vdW": [-4.1, -1.2, 0.9], "RPBE": [-2.7, 0.0, 1.9], "range": [1.5, 1.2, 1.0], "range_without_RPBE": [1.2, 1.0, 0.8]}}, "from_the_gas": {"about": "Of an ideal gas that is trapped at every collision, and then either leaves or takes this step, on 15 sites a nm².", "collisions_per_site_and_s_at_10_Pa": [15000.0, 13000.0, 12000.0], "log10_chance_per_collision": {"rev-vdW-DF2": [-10.2, -8.8, -7.7], "r²SCAN+rVV10": [-10.7, -9.2, -8.1], "optB88-vdW": [-10.2, -8.8, -7.8], "RPBE": [-15.6, -13.2, -11.5], "range": [5.4, 4.4, 3.8], "range_without_RPBE": [0.5, 0.4, 0.4]}}}, "in_rev-vdW-DF2": {"apart": {"C2H6*": "no bond to the slab", "C2H5*": "C to 1 Al", "H*": "H to 1 Al"}, "along_the_path": {"before": {"eV_against_the_top_on_the_structures_mesh": -1.11, "parting_C1–H2_Å": 1.11, "bonded": "no bond to the slab"}, "top": {"eV_against_the_top_on_the_structures_mesh": 0.0, "parting_C1–H2_Å": 1.49, "bonded": "C to 1 Al; H to 2 Al"}, "after": {"eV_against_the_top_on_the_structures_mesh": -1.37, "parting_C1–H2_Å": 3.04, "bonded": "C to 1 Al; H to 1 Al"}}, "at_the_top": {"bonds_to_the_slab_Å": {"C1–Al(s)": [2.23], "H2–Al(s)": [1.92, 1.95]}, "own_bonds_Å": {"C1–H3": 1.1, "C1–H4": 1.11, "C1–C5": 1.52, "C5–H6": 1.1, "C5–H7": 1.1, "C5–H8": 1.1}, "bader_charge_e": -0.75, "bader_charges_e": {"C1": -0.42, "H2": -0.35, "H3": 0.02, "H4": 0.0, "C5": 0.03, "H6": -0.03, "H7": 0.0, "H8": -0.0}, "work_function_eV": {"clean": 3.87, "with_it": 3.76}, "largest_move_of_a_slab_atom_Å": 0.4, "wavenumbers_cm-1": "1268i 63 81 146 198 237 318 593 759 892 973 1018 1100 1175 1248 1357 1396 1422 1437 2788 2905 2958 2973 2983", "structure_Å": "C1 0.00 0.00 2.42; H2 1.17 0.22 1.52; H3 0.57 -0.78 2.94; H4 -1.04 -0.39 2.36; C5 0.00 1.33 3.15; H6 -0.74 2.03 2.73; H7 -0.24 1.20 4.22; H8 0.99 1.82 3.08; Al(s) -0.18 -0.17 0.21; Al(s) 2.56 0.56 0.20"}}, "notes": ["No barrier was sought between the gas and its adsorbed state."], "run_times": ["a search for a fragment's poses with the learned potential PET-MAD (98 atoms): 252 s on 16 vCPUs (AMD EPYC).", "a search for a step's saddles with the learned potential PET-MAD (98 atoms): 1,438 s on 16 vCPUs (Intel Xeon).", "rev-vdW-DF2 search for a saddle and its ends in our DFT code, with the learned potential PET-MAD choosing the steps, 2 runs (98 atoms): 963 to 1,152 s each on 16 vCPUs (AMD EPYC, Intel Xeon).", "rev-vdW-DF2 relaxation of a slab in our DFT code (90 atoms): 31 s on 16 vCPUs (AMD EPYC).", "rev-vdW-DF2 single point on a slab in our DFT code, with a search for lower electronic states, 3 runs (90 to 98 atoms): 43 to 895 s each on 16 vCPUs (Intel Xeon).", "r²SCAN+rVV10 single point on a slab in our DFT code, with a search for lower electronic states, 2 runs (90 to 98 atoms): 112 to 135 s each on 16 vCPUs (AMD EPYC).", "optB88-vdW single point on a slab in our DFT code, with a search for lower electronic states, 2 runs (90 to 98 atoms): 32 to 115 s each on 16 vCPUs (AMD EPYC, Intel Xeon).", "RPBE single point on a slab in our DFT code, with a search for lower electronic states, 2 runs (90 to 98 atoms): 42 to 80 s each on 16 vCPUs (AMD EPYC, Intel Xeon).", "searches for saddles and their ends with a learned potential, and not DFT (98 atoms): 33 s on one shared H100.", "rev-vdW-DF2 force constants of an adsorbate by finite differences in our DFT code, 2 runs (98 atoms): 657 to 1,039 s each on 16 vCPUs (Intel Xeon)."]}